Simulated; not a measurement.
{"step": "AlClI* → AlI* + Cl*", "face": "NiAl(100)", "about": "Part of a network of reactions for the thermal atomic layer deposition of NiAl on itself. The slab was cut from the crystal at rev-vdW-DF2's lattice (a = 2.881 Å), and is 8.6 Å thick, with its lowest 57% of atoms held and Al outermost. In rev-vdW-DF2 its surface energy is 26% above that of the lowest face that was tried, (110), at chemical potentials midway between those of the film's equilibria with its two neighbouring solids. In rev-vdW-DF2's tests of this slab with Cl, CO and an adatom, a finer k-mesh than the energies' moved an energy of adsorption by up to 0.02 eV (1.4%), a wider cell (where the site was the same) by 0.007 eV (0.4%), and more held layers by 0.03 eV (1.9%), where the percentages are of those energies' mean size.", "method": "Plane-wave PAW DFT in our DFT code. rev-vdW-DF2 made the structures and vibrations, from starts that learned potentials proposed, and r²SCAN+rVV10, optB88-vdW and RPBE are single points on those structures. optB88-vdW is close kin to rev-vdW-DF2, so their agreement shows little, and RPBE has no dispersion, so it binds large fragments too weakly. A star marks what is adsorbed. Each fragment is alone in its cell on a clean face, where a film that grows is crowded and rough. Energies are electronic, with no zero-point energy unless they say so. The slab is Al48Ni36, with its lowest 48 atoms held, in a cell of 1.00 nm² by 27.5 Å, with a dipole correction. Its k-mesh is 2×2 shifted for structures and 3×3 shifted for energies, which are extrapolated from a Gaussian smearing of 0.2 eV. Each energy had a search for lower electronic states. rev-vdW-DF2's also tested for a magnet, and the other methods have spin only where it found one. Wavenumbers are with the slab held still, so by the reduced mass the stretch of a bond to one of its atoms is too low, by up to about half where that atom is much the lighter. Reactants and products are each at their lowest found, and apart, from runs that aren't among those timed here. Atoms count as bonded within 1.22 times the sum of their covalent radii plus 0.1 Å, and hollows of different stacking aren't told apart.", "search": "The learned potential PET-MAD began 18 scans and 40 guesses with the bonds half made, and refined the lowest, which it also tried at 24 other places. Another learned potential climbed from 32 copies of the lowest tops. DFT tried 4 of the lowest paths, and a lower one may exist. Moves between sites and conformers are taken to be faster than the step. One calculator jumped between all these structures, which is the likely cause of any warning on its trajectory's energy.", "known_errors": ["Against 15 barriers of small molecules on Ru, Rh, Ir and NiAl, derived from measurements (three are those of functionals that match molecular beams, one of them RPBE), the mean absolute error was 0.41 eV (46% of the mean size) in rev-vdW-DF2, 0.50 (55%) in r²SCAN+rVV10, 0.35 (39%) in optB88-vdW and 0.16 (18%) in RPBE. On average rev-vdW-DF2 put the 7 from the gas 0.56 eV (77%) too low, the 5 splittings on the surface 0.29 eV (31%) too low and the 3 recombinations 0.28 eV (22%) too high. In rev-vdW-DF2, 29 differences between them of over 0.2 eV (0.87 on average) were 58% off, and 86% had the right sign. So rev-vdW-DF2 missed our pass mark (0.2 eV and 25%, with differences under 50% off and 85% right in sign). RPBE met it. Trends between faces are barely tested. No measured case had a halogen, a precursor or a large ligand, or was on Mo or a silicide.", "In all 26 whole reactions that were checked against tabulated enthalpies (of metal halides, carbonyls and RuO₄), all four methods put the way from the gaseous precursor to the film too far uphill, by a mean 1.6 to 1.9 eV a molecule (47% to 57% of the mean size). Their spread doesn't show this error, and how it's shared among the steps is unknown.", "A random 162 steps were searched again on PET-MAD alone, about three times as hard and from another seed. In rev-vdW-DF2 its top was over 0.1 eV lower (about 14% of a typical barrier) in 24, and that much higher in 11. Only 10 of the lower ones were converged saddles that lead to the products, and those were at most 0.5 eV lower.", "As a test of the program alone, VASP made r²SCAN+rVV10 single points on the same structures for 1099 steps of smaller fragments without spin. Its barriers differed from our DFT code's by a mean 0.004 eV (0.6% of their mean size), and by at most 0.03."], "outcome": "The top is a saddle that was converged on DFT's forces, with a negative curvature along its mode. DFT relaxations from its two sides gave the structures before and after it. Those could stop at 0.05 eV/Å, so either may be a shelf and no true minimum.", "top_above_the_reactants_eV": {"rev-vdW-DF2": 0.24, "r²SCAN+rVV10": 0.28, "optB88-vdW": 0.21, "RPBE": 0.2, "range": "0.08 eV, 34% of their mean size (0.07 eV without RPBE)"}, "reaction_energy_eV": {"rev-vdW-DF2": -0.48, "r²SCAN+rVV10": -0.58, "optB88-vdW": -0.49, "RPBE": -0.61, "range": "0.13 eV, 24% of their mean size (0.10 eV without RPBE)", "signs": "agree"}, "rates": {"about": "By transition-state theory, at kT/h over the highest in free energy of the top and the two sides, with no tunnelling, diffusion or count of equivalent paths. Where two fragments meet, a constant is per site, and is to be multiplied by both coverages. The adsorbate's atoms vibrate harmonically on a rigid slab, with imaginary modes and those under 50 cm⁻¹ raised to that, which understates the entropy of what is loosely bound.", "°C": [200, 300, 400], "forward": {"rev-vdW-DF2_zero_point_change_to_the_top_eV": -0.01, "rev-vdW-DF2_prefactor_over_the_top_at_300_°C_per_s": "2.2e+12", "log10_rate_constant_per_s": {"rev-vdW-DF2": [9.9, 10.3, 10.6], "r²SCAN+rVV10": [9.4, 9.9, 10.3], "optB88-vdW": [10.1, 10.5, 10.8], "RPBE": [10.3, 10.7, 10.9], "range": [0.9, 0.8, 0.6], "range_without_RPBE": [0.7, 0.6, 0.5]}}, "backward": {"rev-vdW-DF2_zero_point_change_to_the_top_eV": -0.01, "rev-vdW-DF2_prefactor_over_the_top_at_300_°C_per_s": "6.6e+12", "log10_rate_constant_per_s": {"rev-vdW-DF2": [5.2, 6.5, 7.5], "r²SCAN+rVV10": [3.8, 5.4, 6.5], "optB88-vdW": [5.4, 6.7, 7.7], "RPBE": [4.4, 5.9, 6.9], "range": [1.6, 1.3, 1.2], "range_without_RPBE": [1.6, 1.3, 1.2]}}}, "in_rev-vdW-DF2": {"apart": {"AlClI*": "Al to 2 Al; I to 1 Al", "AlI*": "Al to 4 Al", "Cl*": "Cl to 2 Al"}, "along_the_path": {"before": {"eV_against_the_top_on_the_structures_mesh": -0.12, "parting_Al1–Cl2_Å": 2.4, "bonded": "Al to 2 Al; Cl to 1 Al"}, "top": {"eV_against_the_top_on_the_structures_mesh": 0.0, "parting_Al1–Cl2_Å": 3.0, "bonded": "Al to 2 Al; Cl to 1 Al"}, "after": {"eV_against_the_top_on_the_structures_mesh": -0.57, "parting_Al1–Cl2_Å": 4.53, "bonded": "Al to 4 Al; Cl to 1 Al"}}, "at_the_top": {"bonds_to_the_slab_Å": {"Al1–Al(s)": [2.55, 2.6], "Cl2–Al(s)": [2.23]}, "own_bonds_Å": {"Al1–I3": 2.5}, "bader_charge_e": -1.09, "bader_charges_e": {"Al1": 0.45, "Cl2": -0.84, "I3": -0.7}, "work_function_eV": {"clean": 4.22, "with_it": 4.96}, "largest_move_of_a_slab_atom_Å": 0.16, "wavenumbers_cm-1": "89i 18 22 59 83 94 176 264 406", "structure_Å": "Al1 0.00 0.00 2.14; Cl2 -1.84 2.36 2.30; I3 0.50 -0.36 4.56; Al(s) 0.69 1.21 0.00; Al(s) -1.03 -1.20 0.08; Al(s) -1.80 2.76 0.10"}}, "run_times": ["a search for a fragment's poses with the learned potential PET-MAD (87 atoms): 482 s on 16 vCPUs (Intel Xeon).", "a search for a step's saddles with the learned potential PET-MAD (87 atoms): 1,008 s on 16 vCPUs (AMD EPYC).", "rev-vdW-DF2 search for a saddle and its ends in our DFT code, with the learned potential PET-MAD choosing the steps, 2 runs (87 atoms): 587 to 795 s each on 16 vCPUs (AMD EPYC, Intel Xeon).", "rev-vdW-DF2 relaxation of a slab in our DFT code (84 atoms): 53 s on 16 vCPUs (Intel Xeon).", "rev-vdW-DF2 single point on a slab in our DFT code, with a search for lower electronic states, 3 runs (84 to 87 atoms): 37 to 840 s each on 16 vCPUs (AMD EPYC, Intel Xeon).", "r²SCAN+rVV10 single point on a slab in our DFT code, with a search for lower electronic states, 2 runs (84 to 87 atoms): 130 to 480 s each on 16 vCPUs (AMD EPYC, Intel Xeon).", "optB88-vdW single point on a slab in our DFT code, with a search for lower electronic states, 2 runs (84 to 87 atoms): 73 s each on 16 vCPUs (AMD EPYC, Intel Xeon).", "RPBE single point on a slab in our DFT code, with a search for lower electronic states, 2 runs (84 to 87 atoms): 44 to 54 s each on 16 vCPUs (Intel Xeon).", "searches for saddles and their ends with a learned potential, and not DFT (87 atoms): 19 s on one shared H100.", "rev-vdW-DF2 force constants of an adsorbate by finite differences in our DFT code (87 atoms): 274 s on 16 vCPUs (AMD EPYC)."]}